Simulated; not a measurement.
{"formula": "V12CrSn3", "space_group": "Pmmm", "property": "Mössbauer parameters", "of": {"nucleus": "119Sn"}, "method": {"name": "r²SCAN", "program": "dft", "known_error": "In our tests its isomer shifts missed 27 measured ones by 0.12 mm/s on average, and its splittings were typically a quarter off, and too large for tin(II)."}, "notes": ["The parameters are for atoms at rest. Velocities are for the γ ray of 23.87 keV. The splitting has the sign of eQVzz, for the excited level's tabulated quadrupole moment Q of −132 mb (Stone, IAEA, INDC(NDS)-0833, 2021). A site's number counts its element's sites in the structure's order.", "The hyperfine field rests on the calculated magnetic order, leaves out its orbital and dipolar parts, and isn't given as a value. At Sb in Pd₂MnSb it was 15% too large (Phys. Rev. C 13, OSTI 7362589).", "The isomer shift is against CaSnO₃ or SnO₂, from the density at the nucleus by a straight line that is fitted to the measured shifts of 27 sites. How well it ranks similar crystals hasn't been tested.", "Spin–orbit coupling is left out, which can move the gradients at and beside Sn. In our tests it moved some heavy elements' by next to nothing, and Bi's in Bi₂Se₃ by over half.", "The gradients are those of the magnetic state, whose order, uneven filling of the orbitals or slight distortion can give a site a gradient or an asymmetry that the structure's symmetry forbids.", "Where the asymmetry is near 1, the signs and Vzz's axis say little.", "The remaining notes are on the crystal's structure and ground state.", "r²SCAN puts the magnetic metals Cr, Fe and Co too low in energy beside many of their compounds, so one that has been made can seem unstable, most of all where that element is among its competing phases.", "r²SCAN can give a metal moments that are too large, or that the real one lacks, and can choose the wrong order."], "caution": "The crystal's structure or ground state is in some doubt; see the notes after the results.", "structure": {"cell": {"a": 4.88, "b": 4.928, "c": 9.775}, "sites": [["V", "2i", 0.263, 0, 0], ["V", "2j", 0.2498, 0, 0.5], ["V", "2r", 0, 0.5, 0.1146], ["V", "2r", 0, 0.5, 0.3693], ["V", "4v", 0.5, 0.2632, 0.2363], ["Cr", "1f", 0.5, 0.5, 0], ["Sn", "1h", 0.5, 0.5, 0.5], ["Sn", "2q", 0, 0, 0.2481]], "relaxed_in": "r²SCAN", "starting_structure": "a calculated one from the Alexandria database"}, "values": {"sites": {"Sn1": {"isomer_shift_mm_per_s": 1.44, "quadrupole_splitting_mm_per_s": -0.36, "Vzz_1e21_V_per_m2": 4.26, "asymmetry": 0.25, "Vzz_axis": "along c", "contact_hyperfine_field_T": null}, "Sn2": {"isomer_shift_mm_per_s": 1.47, "quadrupole_splitting_mm_per_s": 0.14, "Vzz_1e21_V_per_m2": -1.44, "asymmetry": 0.93, "Vzz_axis": "at 65° to its shortest bond (to V)", "contact_hyperfine_field_T": null}}, "mean_isomer_shift_mm_per_s": 1.46}, "ground_state": {"method": "r²SCAN", "program": "dft", "energy_above_hull_meV_per_atom": 39, "magnetic_order": "antiferromagnetic"}, "notes_on_the_results": {"notes": ["At Sn1 the calculation gives a contact hyperfine field of zero.", "At Sn2 the calculation gives a contact hyperfine field of size 3.8 T.", "By Löwdin's projections, Sn1's valence shell holds 1.34 s and 3.40 p electrons, of which the p orbital along the axis of Vzz holds 1.12 electrons, and the two across it 1.14 each on average; Sn2's valence shell holds 1.33 s and 3.39 p electrons, of which the p orbital along the axis of Vzz holds 1.13 electrons, and the two across it 1.13 each on average. These counts move charge from anions to cations, so they compare only between sites with like neighbours, and to about 0.03 electron. In our tests an imbalance of under 0.2 electron followed the gradient poorly. In a few test crystals an s electron was worth about +3.6 mm/s of shift, and a p electron −0.4.", "The remaining notes are on the crystal's structure and ground state.", "In its magnetic order, a distortion shifts atoms by up to 0.01 Å, which is averaged out in the structure that is given."]}, "run_times": {"this_property": ["r²SCAN single point with electric field gradients, 2 runs (32 atoms, spin-polarised): 3.2 min (120 k-points) and 3.9 min (224 k-points) on 16 vCPUs (AMD EPYC).", "r²SCAN single point (32 atoms, 196 k-points, spin-polarised): 3.6 min on 16 vCPUs (AMD EPYC).", "Together these used 2.9 vCPU-hours."]}}